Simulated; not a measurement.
{"formula": "C17H10AgF5N4O2", "space_group": "P-1", "property": "point defect", "of": {"defect": "H vacancy", "site": ["H", "2i", 0.3444, 0.1475, 0.5498]}, "method": {"name": "r²SCAN+rVV10 supercell at one k-point, searched from several starting structures in PBEsol, corrected for its size, and set against HSE06's band edges", "program": "VASP 6.6.1, with our DFT code for the band edges and the permittivity, and pydefect 0.10.1 for the correction"}, "notes": ["Only the nearest neighbours are listed, so longer bonds may be left out.", "The remaining notes are on the crystal's structure and ground state.", "r²SCAN+rVV10 puts Cu's and Ag's filled d levels too high, so such a compound's gap is typically 0.6 to 1.1 eV too narrow, and can close."], "caution": "Some of these results are doubtful; see the notes after them.", "structure": {"cell": {"a": 5.419, "b": 10.325, "c": 14.999, "alpha": 73.44, "beta": 87.53, "gamma": 83.77}, "sites": [["Ag", "2i", 0.1696, 0.0417, 0.3881], ["C", "2i", 0.0252, 0.3615, 0.0094], ["C", "2i", 0.0862, 0.3774, 0.5635], ["C", "2i", 0.1164, 0.5436, 0.4143], ["C", "2i", 0.1485, 0.586, 0.9347], ["C", "2i", 0.1706, 0.446, 0.9452], ["C", "2i", 0.1985, 0.6913, 0.6297], ["C", "2i", 0.2061, 0.4204, 0.4769], ["C", "2i", 0.2249, 0.811, 0.8236], ["C", "2i", 0.2452, 0.7846, 0.1863], ["C", "2i", 0.2658, 0.8386, 0.2726], ["C", "2i", 0.3011, 0.6755, 0.8659], ["C", "2i", 0.3329, 0.884, 0.0961], ["C", "2i", 0.3813, 0.8855, 0.7575], ["C", "2i", 0.4024, 0.6062, 0.6146], ["C", "2i", 0.4236, 0.3395, 0.4525], ["C", "2i", 0.4633, 0.3718, 0.1621], ["C", "2i", 0.4715, 0.2004, 0.498], ["O", "2i", 0.08, 0.9152, 0.2852], ["O", "2i", 0.4632, 0.8029, 0.3149], ["N", "2i", 0.1585, 0.8212, 0.5805], ["N", "2i", 0.3246, 0.8751, 0.516], ["N", "2i", 0.3231, 0.298, 0.2274], ["N", "2i", 0.4028, 0.1686, 0.2685], ["H", "2i", 0.044, 0.2542, 0.0147], ["H", "2i", 0.0468, 0.8599, 0.8379], ["H", "2i", 0.0566, 0.6565, 0.6818], ["H", "2i", 0.157, 0.2856, 0.6151], ["H", "2i", 0.2029, 0.5757, 0.3463], ["H", "2i", 0.298, 0.4028, 0.9012], ["H", "2i", 0.3311, 0.9921, 0.7233], ["H", "2i", 0.3444, 0.1475, 0.5498], ["H", "2i", 0.3818, 0.4746, 0.1303], ["H", "2i", 0.4188, 0.4997, 0.6534], ["F", "2i", 0.0109, 0.7606, 0.173], ["F", "2i", 0.1768, 0.9978, 0.0734], ["F", "2i", 0.3426, 0.8285, 0.0251], ["F", "2i", 0.3918, 0.665, 0.1962], ["F", "2i", 0.4409, 0.0831, 0.8937]], "relaxed_in": "r²SCAN+rVV10", "starting_structure": "a measured one from the Crystallography Open Database"}, "values": {"stable_charges": null, "transition_levels": null, "formation_energy_with_fermi_level_at_valence_band_top_eV": null, "formation_energy_with_fermi_level_in_mid_gap_eV": null}, "ground_state": {"method": "r²SCAN+rVV10", "program": "our DFT code", "energy_above_hull_meV_per_atom": 345, "magnetic_order": "none"}, "notes_on_the_results": {"notes": ["Charges from +3 to −1 were calculated, in a supercell of 156 atoms whose images lie 10.8 Å apart. There, at one mean-value k-point, away from Γ, VASP relaxed eleven defect structures with PBEsol, and then, with r²SCAN+rVV10, the best at each charge that the defect held. A relaxation stops, often at its first step in the second functional, once it is predicted to gain under 4 meV more in the first or 8 meV in the second, and that gain is counted. One that runs out of steps may have up to 50 meV left. The size correction (after Kumagai and Oba) uses a static permittivity of 3.1 to 4.7 by axis. Of three sites it is on the one that is lowest at a charge of +1, by 2.23 and 2.56 eV in PBEsol. Its other charges were started only there, and on another site its levels may differ. Of the ten sites that H has, only three were calculated.", "The band edges are HSE06's, by our DFT code, 2.8 eV apart. Aligned by the mean electrostatic potential, HSE06's valence-band top lies 0.79 eV below r²SCAN+rVV10's, and its conduction-band bottom 0.37 eV above r²SCAN+rVV10's, whose gap is 1.66 eV with the supercell's settings. Unless it is said below, a deep level stays put while those edges move, so its depth changes by that edge's shift.", "The defect's levels aren't settled, since at a charge of +3 and +2 a run didn't finish or didn't settle.", "The study goes on without counting those runs of the defect, so none of the numbers below is settled. That leaves no calculated state at a charge of +3, though one there may be stable. It may lie far lower, so any formation energy below may be far too high, and any charge beyond those that were calculated is a guess. As the Fermi level rises through the gap, the defect's charge goes from +1 to 0, then −1. (+1/0) lies 2.03 eV above the valence-band top and 0.79 eV below the conduction-band bottom. (0/−1) lies 2.33 eV above the valence-band top and 0.49 eV below the conduction-band bottom.", "At a charge of +1, one C atom nearby moves 1.2 Å, and then has 1 N at 1.32 Å, 1 O at 1.39 Å and 1 C at 1.41 Å, while one other C atom moves 0.6 Å towards the site. At a charge of 0, with one unpaired electron and 46% of the atoms' spin on two N and two C, one C atom nearby moves 1.2 Å, and then has 1 N at 1.31 Å, 1 C at 1.41 Å and 1 O at 1.41 Å, while one other C atom moves 0.6 Å towards the site. At a charge of −1, one Ag atom nearby moves 1.4 Å towards the site, and then has 1 C at 2.12 Å and 2 N at 2.19 to 2.22 Å.", "Formation energy, not settled: 0.92 eV with the Fermi level in mid-gap (−0.49 eV at the valence-band top and 1.05 eV at the conduction-band bottom), with a chemical potential, counted from the element at 0 K, of −0.85 eV for H, in equilibrium with solid NH₄(HF)₃F from the Materials Project and solid NH₄HF₂ from the Materials Project. By these energies the crystal can't form from F₂, H₂, N₂ and O₂ at 1000 K and 1 bar (−1.09 eV for F, −0.71 eV for H, −1.03 eV for N and −1.10 eV for O), so, of the growths that its competing phases allow, the one that needs the least of those gases is taken, whether or not it is the best. Where the energy is below zero, the defect would form until it had moved the Fermi level. These energies put the crystal 342 meV per atom above its competing phases of other formulas, so it is taken as level with them, which narrows the chemical potentials' range or fixes them.", "At a charge of 0 the defect can capture a hole from the valence-band top, which frees 2.03 eV. Its luminescence isn't settled, since its level (+1/0) turns on whether one of its orbitals moves with a band edge, which is in doubt, so these numbers are only for information. The atoms then move, by 1.3 amu^½ Å in mass-weighted distance, and give 0.25 eV to phonons, so the emission peaks at 1.78 eV. Of that relaxation, 0.11 eV is the correction for the cell's size, mostly for the ions' polarisation beyond it. The motion and its forces are only those within the cell. By the forces that set off that motion, the phonons' mean energy is 137 meV, and so the Huang–Rhys factor is 1.8. That makes the band 0.43 eV wide at half its height in the cold, and 0.44 eV at 300 K. The two states' parabolas cross 3.2 eV up, which is the classical barrier to capture without light. Any error in HSE06's gap passes into these energies.", "At a charge of +2 at least one starting structure didn't settle, or rearranged the whole cell, and is left out.", "The remaining notes are on the crystal's structure and ground state.", "Its volume ends 7% smaller than in the measured structure from which it began. The calculation leaves out thermal and zero-point expansion."], "on_the_method": {"known_error": "This sort of defect wasn't checked systematically, but donors' levels deeper than 0.1 eV were 0.4 eV from measured ones on average, and anion vacancies' 0.6 eV; formation energies were 0.5 eV off for Schottky and Frenkel pairs, nearly all in halides, and a like calculation of neutral oxygen vacancies was 0.8 eV off."}}, "run_times": {"this_property": ["Our DFT code, r²SCAN single point, 2 runs (78 atoms): 12 s (18 k-points) and 31 s (60 k-points) on 16 vCPUs (AMD EPYC).", "Our DFT code, r²SCAN single point with band energies, 3 runs (78 atoms): from 19 s (30 k-points, bands at 4 k-points) to 37 s (18 k-points, bands at 57 k-points) on 16 vCPUs, summing to 84 s.", "Our DFT code, HSE06 single point (78 atoms, 8 k-points): 3.4 min on 32 vCPUs (Intel Xeon).", "Our DFT code, r²SCAN DFPT Γ-point phonons, permittivity and Born charges with their ground state (78 atoms, 24 k-points, further k-points of its own for the field's response): 9.3 min on 16 vCPUs (AMD EPYC).", "pydefect, finite-size charge corrections, 12 runs: 2 to 4 s each on 4 vCPUs, summing to 33 s.", "Its runs, timed or not, include those on the perfect crystal, and any on an element, but not those behind its hull of competing phases."]}}